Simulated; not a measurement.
{"formula": "VPt6Ag", "space_group": "P4/mmm", "property": "altermagnetism and spin splitting", "method": {"name": "r²SCAN", "program": "dft", "known_error": "Its classing of a given order agreed with a second analysis for all 137 antiferromagnets in our tests, so it is as sure as the calculated order and structure."}, "notes": ["In the calculated order, spins are opposed in all of the V–V pairs at 3.93 Å and in none at 5.56 Å. The real crystal's pattern can be another.", "The values leave out spin–orbit coupling.", "The remaining notes are on the crystal's structure and ground state.", "r²SCAN can give a metal moments that are too large, or that the real one lacks, and can choose the wrong order."], "structure": {"cell": {"a": 3.928, "c": 7.841}, "sites": [["V", "1a", 0, 0, 0], ["Pt", "1c", 0.5, 0.5, 0], ["Pt", "1d", 0.5, 0.5, 0.5], ["Pt", "4i", 0, 0.5, 0.2382], ["Ag", "1b", 0, 0, 0.5]], "relaxed_in": "r²SCAN", "starting_structure": "a calculated one from the Alexandria database"}, "values": {"is_altermagnet": false, "largest_spin_moment_within_a_sphere_μB": 1.17}, "ground_state": {"method": "r²SCAN", "program": "dft", "energy_above_hull_meV_per_atom": 9, "magnetic_order": "antiferromagnetic"}, "notes_on_the_results": {"notes": ["It isn't an altermagnet, since a translation takes one spin's atoms to the other's, which makes the two spins' bands the same at every k-point. None of the orders that were searched is one."]}}